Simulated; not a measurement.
{"formula": "Ti3In", "space_group": "P2_1/m", "property": "relaxed structure and formation energy", "method": {"name": "r²SCAN", "program": "dft", "known_error": "On alloys and other crystals with few anions or none in our tests, it missed measured formation enthalpies by 0.05 eV per atom and volumes by 1.5% on average. Its competing phases and elements may have used any of our builds. Put on one zero, their energies agreed within 0.13 meV per atom in nine of ten, but about one magnetic run in fifty ended in another state."}, "notes": ["A learned potential took the relaxation's first steps, and DFT finished it. No distortion of lower symmetry was looked for, except any that an order of spins or orbitals brings, so the crystal may be unstable against one.", "The hull is built from a list of measured and predicted phases of these elements, in the same method. Most of those were relaxed by a learned potential and then loosely by DFT, which in a few left the potential's cell as it was.", "In our tests the cohesive energies of 22 transition metals missed by 0.4 eV per atom on average, and a compound carries its elements' errors in proportion.", "The states at the Fermi level are averaged over about 0.1 eV.", "A label such as Ti1 counts that element's sites, in the structure's order.", "The formation energy is relative to ω-Ti (lower in r²SCAN than its usual form) and tetragonal In.", "r²SCAN can give a metal moments that are too large, or that the real one lacks, and can choose the wrong order."], "structure": {"cell": {"a": 5.358, "b": 4.752, "c": 5.768, "beta": 92.63}, "sites": [["Ti", "2e", 0.1363, 0.25, 0.4703], ["Ti", "2e", 0.1569, 0.25, 0.9766], ["Ti", "2e", 0.6529, 0.25, 0.2383], ["In", "2e", 0.658, 0.25, 0.7412]], "relaxed_in": "r²SCAN", "before_relaxation": {"source": "a calculated one from the Open Quantum Materials Database", "space_group": "Pmmn", "origin_choice": 2, "cell": {"a": 4.762, "b": 5.714, "c": 5.293}, "sites": [["Ti", "2a", 0.25, 0.25, 0.1601], ["Ti", "4e", 0.25, 0.001, 0.6373], ["In", "2b", 0.25, 0.75, 0.1504]]}}, "values": {"formation_energy_eV_per_atom": -0.195, "energy_above_hull_meV_per_atom": 0, "cohesive_energy_eV_per_atom": 4.31, "band_gap_eV": 0.0, "states_at_fermi_level_per_eV_per_atom": 0.65, "unenhanced_sommerfeld_coefficient_mJ_per_K2_per_mol_of_atoms": 1.52, "density_g_per_cm3": 5.85, "volume_Å3_per_atom": 18.34, "magnetic_order": "antiferromagnetic", "kind_of_order_is_decided_in_this_method": true, "net_moment_μB_per_formula_unit": 0.0, "dimensions_of_bonding": 3, "is_polar": false, "nearest_neighbours_Å": {"Ti–Ti": 2.82, "Ti–In": 2.87}, "neighbours": {"Ti1": "8 Ti at 2.82 to 3.13 Å and 4 In (2 at 2.91, 1 at 3.06 and 1 at 3.14 Å) [anticuboctahedron]", "Ti2": "8 Ti at 2.86 to 3.15 Å and 4 In (1 at 2.94, 2 at 3.02 and 1 at 3.06 Å) [anticuboctahedron]", "Ti3": "8 Ti at 2.86 to 3.15 Å and 4 In (1 at 2.87, 1 at 2.90 and 2 at 2.91 Å) [anticuboctahedron]", "In": "12 Ti at 2.87 to 3.14 Å [anticuboctahedron]"}, "shortest_distances_of_other_pairs_Å": {"In–In": 3.98}, "lowest_mixture_of_other_formulas": [{"formula": "Ti5In", "space_group": "Cmmm", "share_of_atoms": 0.5, "formation_energy_eV_per_atom": -0.124, "structure_is_from": "Alexandria"}, {"formula": "Ti2In", "space_group": "I4/mmm", "share_of_atoms": 0.5, "formation_energy_eV_per_atom": -0.227, "structure_is_from": "OQMD"}], "energy_above_that_mixture_meV_per_atom": -19}, "notes_on_the_results": {"notes": ["The crystal's relaxation began in space group Pmmn with 8 atoms in the primitive cell, and didn't keep that symmetry.", "Another structure of this formula, one from the Materials Project in space group I4/mmm, lies 2 meV per atom below the crystal, which counts as a tie, and has nearly the same volume.", "Another structure of this formula, one from the Materials Project in space group P6_3/mmc, lies 18 meV per atom above the crystal."]}, "run_times": {"relaxation_and_ground_state": ["The learned potential PET-MAD, first guess at the structure, which DFT may not use (8 atoms): 11 s on 4 vCPUs (AMD EPYC).", "r²SCAN single point (8 atoms, 72 k-points, spin-polarised): 38 s on 4 vCPUs (Intel Xeon).", "r²SCAN single point (8 atoms, 300 k-points, spin-polarised, light settings): 50 s on 16 vCPUs (Intel Xeon).", "r²SCAN relaxation, 2 runs (spin-polarised): 11 s (8 atoms, 256 k-points, 6 steps) and 1.7 min (16 atoms, 144 k-points, 11 steps) on 16 vCPUs.", "r²SCAN single point, 12 runs (8 atoms, light settings): from 11 s (300 k-points) to 57 s (300 k-points, spin-polarised) on 4 vCPUs (Intel Xeon), summing to 7.2 min.", "r²SCAN single point, 22 runs (spin-polarised): from 9 s (16 atoms, 168 k-points, light settings) to 45 s (16 atoms, 160 k-points, light settings) on 16 vCPUs, summing to 9.9 min.", "r²SCAN single point with band energies (16 atoms, 294 k-points, bands at 222 k-points, spin-polarised): 81 s on 16 vCPUs (Intel Xeon).", "Together these used 4.3 vCPU-hours."]}}